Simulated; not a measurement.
{"reaction": "[TeO(OH)₅]⁻ + C₆H₈O₇ ⇌ [Te(C₆H₅O₇)(OH)₄]⁻ + 2 H₂O", "what": "Exchange of hydroxide, oxide or water for C₆H₈O₇, to give Te(VI) with 1 × citrate, at a net charge of −1", "ligand": {"name": "citrate", "as_a_neutral_molecule": "C₆H₈O₇", "SMILES_without_its_movable_protons,_and_with_its_donors_numbered": "[O-:1]C(CC([O-:4])=[O:5])(CC([O-:6])=[O:7])C([O-:2])=[O:3]"}, "about": "An equilibrium in water at 25 °C and infinite dilution, of the sort that decides what wet etches, cleans and polishes dissolve and keep in solution. A complex here has one central atom, and is given in its lowest form found, with whatever number of bound waters that has. Ions and ligands are crossed to fill series, so many of these species would really precipitate, polymerise or react further, or form too slowly to be seen, and none of that is considered.", "series": ["Exchange of hydroxide, oxide or water for C₆H₈O₇, to give M(VI) with 1 × citrate, at a net charge of −1", "Exchange of hydroxide, oxide or water for L, with a charge of 0, to give Te(VI) with 1 × L, at a net charge of −1", "Exchange of hydroxide, oxide or water for C₆H₈O₇, to give Te(VI) with n × citrate, at a net charge of −1", "Exchange of hydroxide, oxide or water for C₆H₈O₇, to give Te(VI) with 1 × citrate, at a net charge of q"], "method": {"solvent": "There are two models of the water, both inside a continuum. The fuller one gives each solute 12 explicit outer waters, beyond any that are bound to its centre. The other has no outer waters. The continuum has no hydrogen bonds, and hydrates small or highly charged ions too weakly, so without outer waters a reaction that neutralises charge is often too favourable by many powers of ten.", "structures": "The learned potential OrbMol-v2, with a cheap continuum and corrections from DFT, searched the number of bound waters, the donors, the protons' places, the shape and the conformation. The lowest forms were then relaxed in B3LYP-D4 by PySCF, in C-PCM water with SMD's radii, with def2-SVP on H to F, def2-TZVP on heavier atoms (less the main groups' f functions), and diffuse functions on N, chalcogens and halogens. They were ranked by their free energy in ωB97M-V, the main method, less 8 kJ/mol for each bound water, which is our estimate of its gain from outer waters. The lowest was given outer waters, as were any close second and any likely form with one or two more bound waters, which may last only among outer ones. The lowest of those was then taken, by that method and the potential's vibrations, or by DFT's own where those were in doubt. It's used in every method. The model with no outer waters uses the form from which that cluster was begun, which needn't be its own lowest. Except under its clusters, a species is described below as it is with no outer waters.", "outer_waters": "The learned potential searched about 250 arrangements of the outer waters on that form, and B3LYP-D4 relaxed the whole of the likeliest cluster in which the solute keeps its protons and ligands. Its vibrations are from one-sided differences of DFT's forces, less the potential's estimate of their anharmonic error. A solute X has the chemical potential of X(H₂O)₁₂, less that of (H₂O)₁₂ at a twelfth of the liquid's concentration. One minimum so stands for the liquid's many arrangements. Bound waters may come off as it relaxes, which leaves more than 12 outer ones, and those further ones are subtracted at water's own chemical potential. The solute's conformation isn't searched again among the waters, so it may keep an inner hydrogen bond that they would really open. A free ligand, or an ion with only water's ligands, usually has the mean of two or three independent searches. Any CCSD(T) value with outer waters is ωB97M-V's, plus what CCSD(T) changes in the reaction without them, in which each proton is for this counted as H₃O⁺ less H₂O. There is none if a species has another form among the waters.", "free_energies": "All methods share the terms for nuclear motion: a rigid rotor with B3LYP-D4's unscaled harmonic vibrations, from differences of its forces, with Grimme's free-rotor entropy for modes under about 100 cm⁻¹. Small imaginary wavenumbers, which waters' nearly free turns often give, count as real. The terms include the spin's multiplicity and the symmetry number, which for a complex and its clusters is that of its donors on the nearest ideal polyhedron, halved if it's chiral and its ligand isn't. A linear complex has the whole molecule's, if that is larger. Other forms, conformers and orbital degeneracy aren't counted. Solutes are at 1 mol/L, and water is the pure liquid.", "open_forms": "Where one of the free ligand's lowest forms was closed by a hydrogen bond from an acidic OH, its open conformers were searched too, and the lowest was also given outer waters, unless it lay far higher.", "energies": "Final energies are single points by PySCF, in the def2-TZVPD basis with density fitting, in SMD's continuum of water at 25 °C, with SMD18's radii for Br and I and at least 2 Å for each metal. Elements past Kr have def2's scalar-relativistic core potentials, and there is no other relativity, no spin–orbit coupling and no counterpoise correction. The second continuum is C-PCM, with 1.2 times the van der Waals radii (1.32 Å for H, and at least 2.4 Å for metals) and no surface tensions. The values in a vacuum are on the same structures. There most ions with two or more negative charges don't bind their last electrons, which only the basis holds in.", "water": "With outer waters, a water molecule's chemical potential is the step from (H₂O)₁₂ to (H₂O)₁₃, by the means of about 16 searches of each. Without them, it's that of one molecule in the continuum, at 55.34 mol/L.", "properties": "Charges, spins and Wiberg's bond orders are of ωB97M-V's orbitals in SMD, in intrinsic atomic orbitals that are built on the free atoms' Hartree–Fock orbitals. The frontier levels are that calculation's too, where the lowest empty one is often a diffuse state, and the dipole is about the centre of mass.", "tests": "Of 464 species that were searched again with twice the starts, 13 came out over 14 kJ/mol lower with outer waters, which is 2.5 powers of ten in a constant, and 13 as much higher. The largest fall was 25 kJ/mol. Of 925 searches of outer waters on ions that had several, 1 ended over 25 kJ/mol above their middle one, or the lower of two. Such a stray is left out, but wouldn't be noticed in a complex with a ligand, which nearly always has only one. In 189 reactions with no outer waters, ωB97M-V/def2-QZVPPD was 2.9 kJ/mol from the main method on average (4.2% of their free energies' mean size). In 189 reactions with no outer waters, ωB97M-V by Psi4 was 0.9 kJ/mol from the main method on average (1.3% of their free energies' mean size).", "runs": "The runs below include those on rival forms, whose warnings needn't apply to the forms that are used."}, "results": [{"model": "with 12 outer waters", "equation": "[TeO(OH)₅]⁻ + C₆H₈O₇ ⇌ [Te(C₆H₅O₇)(OH)₄]⁻ + 2 H₂O", "known_error": "We found too few measured constants of this sort to check it. As a rough guide, this is the check of our binding constants. Against 553 binding constants that were measured, or follow from measured constants, ωB97M-V's values with 12 outer waters were 2.5 powers of ten off on average (50% of their mean size), with a mean error of +1.8.", "scatter": "Independent searches of one solute's outer waters scatter by about 6 kJ/mol, which here is a standard deviation of about 1.3 in the value.", "log₁₀ K of exchange": {"ωB97M-V": 1.4, "PBE0-D3(BJ)": 3.9, "r²SCAN-D4": 1.6}, "agreement": "The 3 methods agree in sign, and span 2.5, or 179% of ωB97M-V's value. They share the structures and the model of the water, whose errors aren't in that spread."}, {"model": "with no outer waters", "equation": "[TeO(OH)₅]⁻ + C₆H₈O₇ ⇌ [Te(C₆H₅O₇)(OH)₄]⁻ + 2 H₂O", "known_error": "We found too few measured constants of this sort to check it. As a rough guide, this is the check of our binding constants. Against 553 binding constants that were measured, or follow from measured constants, ωB97M-V's values with no outer waters were 9.3 powers of ten off on average (185% of their mean size), with a mean error of +9.3.", "log₁₀ K of exchange": {"ωB97M-V": 5.9, "PBE0-D3(BJ)": 8.4, "r²SCAN-D4": 7.9, "LC-ωPBE-D3(BJ)": 7.8}, "agreement": "The 4 methods agree in sign, and span 2.5, or 42% of ωB97M-V's value. They share the structures and the model of the water, whose errors aren't in that spread.", "in_another_continuum": {"ωB97M-V in C-PCM": 7.6}}], "free_energy's_parts_kJ_per_mol": {"ωB97M-V energy in a vacuum": -104.2, "ωB97M-V SMD solvation": 80.9, "B3LYP-D4 nuclear motion, with spin and symmetry": -10.3, "total with no outer waters": -33.7, "ωB97M-V change to the model with outer waters": 25.4, "total with 12 outer waters": -8.2}, "second_search": {"about": "The species were searched again, with twice the starts and other random numbers, and their outer waters once more. The record's other values are the first search's.", "equation": "[TeO(OH)₅]⁻ + C₆H₈O₇ ⇌ [TeO(C₆H₆O₇)(OH)₃]⁻ + 2 H₂O", "ωB97M-V's log₁₀ K of exchange": {"with 12 outer waters": 1.3, "with no outer waters": 6.1}, "ωB97M-V_free_energy_above_the_first_search's_form_with_no_outer_waters_kJ_per_mol": {"[TeO(OH)₅]⁻": 0.1, "C₆H₈O₇": 3.2, "[Te(C₆H₅O₇)(OH)₄]⁻": 2.4}}, "species": [{"species": "[TeO(OH)₅]⁻", "spin": "singlet", "coordination_number": 6, "shape": "octahedral", "opposite_each_other": ["O and OH", "OH and OH", "OH and OH"], "bonds_to_the_centre": [{"donor": "O", "B3LYP-D4_lengths_Å": [1.851], "ωB97M-V_bond_orders": [0.93]}, {"donor": "OH", "B3LYP-D4_lengths_Å": [1.999, 1.999, 2.008, 2.012, 2.021], "ωB97M-V_bond_orders": [0.56, 0.56, 0.55, 0.54, 0.54]}], "ωB97M-V_charges_e": {"Te": 2.78, "OH, on average": -0.52, "O": -1.17}, "most_positive_proton": {"on": "O", "ωB97M-V_charge_e": 0.404, "B3LYP-D4_bond_length_Å": 0.974}, "ωB97M-V_levels_eV": {"highest filled": -10.301, "lowest empty": -0.011}, "ωB97M-V_dipole_D": 10.99, "ωB97M-V_SMD_solvation_energy_kJ_per_mol": -340.0, "B3LYP-D4_zero_point_energy_kJ_per_mol": 181.6, "symmetry_number": 4, "searched": {"relaxations by the learned potential": 264, "constitutions ranked by DFT": 10, "forms that DFT began to relax": 6}, "its_clusters_with_outer_waters": [{"hydrogen_bonds_given_to_the_outer_waters": 5, "hydrogen_bonds_taken_from_them": 8, "ωB97M-V_charge_on_them_e": -0.22, "B3LYP-D4_bonds_to_the_centre_Å": {"O": [1.887], "OH": [1.968, 1.979, 1.999, 2.007, 2.013]}, "ωB97M-V_chemical_potential_less_that_with_no_outer_waters_kJ_per_mol": -8.5}, {"hydrogen_bonds_given_to_the_outer_waters": 5, "hydrogen_bonds_taken_from_them": 8, "ωB97M-V_charge_on_them_e": -0.25, "B3LYP-D4_bonds_to_the_centre_Å": {"O": [1.888], "OH": [1.976, 1.988, 1.989, 1.99, 2.001]}, "ωB97M-V_chemical_potential_less_that_with_no_outer_waters_kJ_per_mol": -16.5}, {"hydrogen_bonds_given_to_the_outer_waters": 4, "hydrogen_bonds_taken_from_them": 7, "ωB97M-V_charge_on_them_e": -0.25, "B3LYP-D4_bonds_to_the_centre_Å": {"O": [1.877], "OH": [1.972, 1.984, 1.988, 2.008, 2.011]}, "ωB97M-V_chemical_potential_less_that_with_no_outer_waters_kJ_per_mol": -9.2}]}, {"species": "C₆H₈O₇", "spin": "singlet", "the_ligands'_movable_protons_are_on": {"alcohol O": 1, "carboxyl O (like atom 4)": 2, "carboxyl O (like atom 2)": 1}, "most_positive_proton": {"on": "O", "ωB97M-V_charge_e": 0.437, "B3LYP-D4_bond_length_Å": 0.977}, "ωB97M-V_most_negative_donor's_charge_e": -0.63, "ωB97M-V_levels_eV": {"highest filled": -10.718, "lowest empty": 0.805}, "ωB97M-V_dipole_D": 6.27, "ωB97M-V_SMD_solvation_energy_kJ_per_mol": -93.7, "B3LYP-D4_zero_point_energy_kJ_per_mol": 398.0, "symmetry_number": 1, "searched": {"relaxations by the learned potential": 528, "constitutions ranked by DFT": 5, "forms that DFT began to relax": 12}, "other_forms": [{"form": "C₆H₈O₇", "spin": "singlet", "the_ligands'_movable_protons_are_on": {"alcohol O": 1, "carboxyl O (like atom 4)": 2, "carboxyl O (like atom 2)": 1}, "conformation": "closed by a hydrogen bond from an acidic OH to another of its oxygens", "free_energy_above_it_with_no_outer_waters_kJ_per_mol": {"ωB97M-V": 4.2, "PBE0-D3(BJ)": 1.1, "r²SCAN-D4": 2.1, "LC-ωPBE-D3(BJ)": 2.2}}], "forms_compared_with_outer_waters": {"about": "Each is from its own search, and as DFT left it. Their free energies are by ωB97M-V and the learned potential's vibrations, and are unsure by about 10 kJ/mol. ", "forms": [{"form": "C₆H₈O₇", "spin": "singlet", "the_ligands'_movable_protons_are_on": {"alcohol O": 1, "carboxyl O (like atom 4)": 2, "carboxyl O (like atom 2)": 1}, "free_energy_kJ_per_mol": 0}, {"form": "C₆H₈O₇", "spin": "singlet", "the_ligands'_movable_protons_are_on": {"alcohol O": 1, "carboxyl O (like atom 4)": 2, "carboxyl O (like atom 2)": 1}, "conformation": "closed by a hydrogen bond from an acidic OH to another of its oxygens", "free_energy_kJ_per_mol": 3}]}, "its_clusters_with_outer_waters": [{"hydrogen_bonds_given_to_the_outer_waters": 3, "hydrogen_bonds_taken_from_them": 6, "ωB97M-V_charge_on_them_e": 0.13, "ωB97M-V_chemical_potential_less_that_with_no_outer_waters_kJ_per_mol": -11.0}, {"hydrogen_bonds_given_to_the_outer_waters": 3, "hydrogen_bonds_taken_from_them": 5, "ωB97M-V_charge_on_them_e": 0.15, "ωB97M-V_chemical_potential_less_that_with_no_outer_waters_kJ_per_mol": -15.3}, {"hydrogen_bonds_given_to_the_outer_waters": 3, "hydrogen_bonds_taken_from_them": 6, "ωB97M-V_charge_on_them_e": 0.14, "ωB97M-V_chemical_potential_less_that_with_no_outer_waters_kJ_per_mol": -0.6}]}, {"species": "[Te(C₆H₅O₇)(OH)₄]⁻", "spin": "singlet", "coordination_number": 6, "shape": "octahedral", "opposite_each_other": ["OH and OH", "OH and alcohol O of C₆H₅O₇", "OH and carboxyl O (like atom 4) of C₆H₅O₇"], "bonds_to_the_centre": [{"donor": "alcohol O of C₆H₅O₇", "B3LYP-D4_lengths_Å": [1.972], "ωB97M-V_bond_orders": [0.58]}, {"donor": "carboxyl O (like atom 4) of C₆H₅O₇", "B3LYP-D4_lengths_Å": [2.047], "ωB97M-V_bond_orders": [0.46]}, {"donor": "OH", "B3LYP-D4_lengths_Å": [1.937, 1.952, 1.961, 1.974], "ωB97M-V_bond_orders": [0.68, 0.64, 0.63, 0.61]}], "ωB97M-V_charges_e": {"Te": 2.81, "C₆H₅O₇": -1.94, "OH, on average": -0.47}, "the_ligands'_movable_protons_are_on": {"carboxyl O (like atom 4)": 1}, "most_positive_proton": {"on": "O", "ωB97M-V_charge_e": 0.422, "B3LYP-D4_bond_length_Å": 0.976}, "ωB97M-V_levels_eV": {"highest filled": -10.015, "lowest empty": -0.627}, "ωB97M-V_dipole_D": 17.1, "ωB97M-V_SMD_solvation_energy_kJ_per_mol": -291.2, "B3LYP-D4_zero_point_energy_kJ_per_mol": 451.9, "symmetry_number": 1, "searched": {"relaxations by the learned potential": 616, "constitutions ranked by DFT": 62, "forms that DFT began to relax": 9}, "other_forms": [{"form": "[TeO(C₆H₅O₇)(OH)₂]⁻", "spin": "singlet", "shape": "octahedral", "donors": {"alcohol O of C₆H₅O₇": 1, "carboxyl O (like atom 4) of C₆H₅O₇": 1, "carboxyl O (like atom 2) of C₆H₅O₇": 1, "OH": 2, "O": 1}, "the_ligands'_movable_protons_are_on": {"carboxyl O (like atom 4)": 1}, "free_energy_above_it_with_no_outer_waters_kJ_per_mol": {"ωB97M-V": -11.1, "PBE0-D3(BJ)": -3.5, "r²SCAN-D4": -3.8, "LC-ωPBE-D3(BJ)": -7.3}}, {"form": "[TeO(C₆H₆O₇)(OH)₃]⁻", "spin": "singlet", "shape": "octahedral", "donors": {"alcohol O of C₆H₆O₇": 1, "carboxyl O (like atom 2) of C₆H₆O₇": 1, "OH": 3, "O": 1}, "the_ligands'_movable_protons_are_on": {"carboxyl O (like atom 4)": 2}, "free_energy_above_it_with_no_outer_waters_kJ_per_mol": {"ωB97M-V": 1.4, "PBE0-D3(BJ)": 3.6, "r²SCAN-D4": 4.2, "LC-ωPBE-D3(BJ)": 3.8}}], "B3LYP-D4_harmonic_wavenumbers_cm⁻¹": "43 64 70 85 106 114 121 136 154 173 193 209 222 238 242 254 259 266 276 280 288 311 339 365 386 416 464 541 553 561 583 596 619 621 652 682 740 762 776 826 860 891 926 948 958 1016 1029 1049 1066 1086 1095 1141 1209 1252 1311 1315 1323 1339 1354 1404 1411 1439 1524 1602 1728 1735 2443 2926 3065 3067 3151 3160 3715 3715 3719", "B3LYP-D4_atoms_Å": "Te 0.000 0.000 0.000; O 0.589 0.959 1.620; C 0.095 2.216 2.084; C -1.422 2.375 1.838; C -1.871 2.372 0.395; O -1.408 1.425 -0.419; O -2.669 3.180 -0.046; C 0.382 2.142 3.607; C -0.261 3.151 4.551; O -0.226 4.424 4.224; O -0.757 2.788 5.611; C 0.875 3.381 1.393; O 1.483 3.163 0.321; O 0.821 4.511 1.959; H -1.776 3.310 2.286; H -1.934 1.538 2.340; H 0.060 1.149 3.942; H 1.472 2.207 3.759; O 1.375 -1.352 0.304; O -0.757 -0.842 -1.602; O 1.265 0.982 -1.090; O -1.290 -0.934 1.166; H 0.207 4.543 3.288; H 1.014 -2.077 0.848; H -0.306 -1.692 -1.761; H 1.432 1.843 -0.583; H -1.875 -1.485 0.613", "forms_compared_with_outer_waters": {"about": "Each is from its own search, and as DFT left it. Their free energies are by ωB97M-V and the learned potential's vibrations, and are unsure by about 10 kJ/mol. ", "forms": [{"form": "[Te(C₆H₅O₇)(OH)₄]⁻", "spin": "singlet", "shape": "octahedral", "donors": {"alcohol O of C₆H₅O₇": 1, "carboxyl O (like atom 4) of C₆H₅O₇": 1, "OH": 4}, "the_ligands'_movable_protons_are_on": {"carboxyl O (like atom 4)": 1}, "free_energy_kJ_per_mol": 0}, {"form": "[TeO(C₆H₅O₇)(OH)₂]⁻", "spin": "singlet", "shape": "octahedral", "donors": {"alcohol O of C₆H₅O₇": 1, "carboxyl O (like atom 4) of C₆H₅O₇": 1, "carboxyl O (like atom 2) of C₆H₅O₇": 1, "OH": 2, "O": 1}, "the_ligands'_movable_protons_are_on": {"carboxyl O (like atom 4)": 1}, "free_energy_kJ_per_mol": 6}]}, "its_clusters_with_outer_waters": [{"hydrogen_bonds_given_to_the_outer_waters": 3, "hydrogen_bonds_taken_from_them": 7, "ωB97M-V_charge_on_them_e": -0.09, "B3LYP-D4_bonds_to_the_centre_Å": {"alcohol O of C₆H₅O₇": [1.998], "carboxyl O (like atom 4) of C₆H₅O₇": [2.063], "OH": [1.925, 1.943, 1.945, 1.965]}, "ωB97M-V_chemical_potential_less_that_with_no_outer_waters_kJ_per_mol": -13.0}], "the_first_cluster's_B3LYP-D4_atoms_Å": "Te 0.000 0.000 0.000; O 0.841 1.273 1.291; C 0.326 2.531 1.710; C -1.216 2.581 1.696; C -1.877 2.385 0.350; O -1.505 1.354 -0.397; O -2.759 3.123 -0.057; C 0.851 2.654 3.164; C 0.234 3.707 4.061; O 0.237 4.950 3.653; O -0.227 3.413 5.166; C 0.908 3.640 0.779; O 1.177 3.344 -0.407; O 1.069 4.792 1.279; H -1.558 3.545 2.088; H -1.585 1.786 2.364; H 0.693 1.682 3.639; H 1.935 2.843 3.134; O 1.446 -1.261 0.320; O -0.840 -1.145 -1.300; O 1.002 0.914 -1.422; O -1.165 -0.744 1.365; H 0.603 4.992 2.688; H 1.895 -1.148 1.213; H -0.198 -1.379 -2.053; H 1.138 1.855 -1.092; H -0.673 -0.811 2.251; O 3.654 1.298 1.527; H 4.128 1.318 0.659; H 2.708 1.372 1.293; O 2.734 -0.975 2.628; H 3.363 -1.688 2.817; H 3.270 -0.197 2.324; O -0.703 0.693 5.670; H -0.508 1.649 5.546; H -0.305 0.464 6.523; O 0.792 -1.885 -3.227; H 1.656 -1.453 -3.071; H 0.940 -2.840 -3.010; O 1.143 -4.486 -2.448; H 0.984 -4.364 -1.477; H 0.425 -5.061 -2.753; O 3.675 5.789 0.836; H 2.753 5.503 1.020; H 4.180 5.512 1.615; O 0.098 -1.033 3.651; H 1.049 -0.922 3.444; H -0.121 -0.377 4.355; O 3.709 4.023 -1.363; H 2.773 3.798 -1.167; H 3.918 4.653 -0.639; O 3.192 -0.418 -2.325; H 2.434 0.082 -1.938; H 3.395 -1.094 -1.660; O -1.115 5.485 6.832; H -1.373 5.052 7.659; H -0.809 4.752 6.254; O 4.862 1.538 -0.941; H 4.485 2.429 -1.144; H 4.376 0.915 -1.519; O 0.728 -3.937 0.194; H 1.336 -4.390 0.797; H 0.960 -2.982 0.268"}], "run_times": ["a search by a learned potential (OrbMol-v2, with a cheap continuum), with single points by B3LYP-D4 in C-PCM water in PySCF, 2 runs (3 to 15 atoms): 18 to 102 s each on 8 vCPUs (AMD EPYC).", "relaxation of the likeliest forms by B3LYP-D4 in C-PCM water, in PySCF, 6 runs (12 to 21 atoms): 272 to 549 s each on 8 vCPUs (AMD EPYC).", "a search by a learned potential (OrbMol-v2, with a cheap continuum), with single points and forces by B3LYP-D4 in C-PCM water in PySCF (15 atoms): 111 s on 8 vCPUs (AMD EPYC).", "relaxation of the likeliest forms by B3LYP-D4 in C-PCM water, in PySCF (3 atoms): 17 s on 4 vCPUs (AMD EPYC).", "vibrations by B3LYP-D4 in C-PCM water, in PySCF, 3 runs (3 to 12 atoms): 5 to 389 s each on 4 vCPUs (AMD EPYC, Intel Xeon).", "def2-TZVPD single points in PySCF, in four functionals in SMD water, and in ωB97M-V also in C-PCM and a vacuum, 21 runs (3 to 21 atoms): 11 to 1,113 s each on 4 vCPUs (AMD EPYC, Intel Xeon).", "a search of outer waters by a learned potential (OrbMol-v2, with a cheap continuum), 17 runs (48 to 66 atoms): 713 to 1,683 s each on 32 vCPUs (AMD EPYC, Intel Xeon).", "relaxation with outer waters by B3LYP-D4 in C-PCM water, in PySCF, 12 runs (48 to 57 atoms): 641 to 1,335 s each on 16 vCPUs (AMD EPYC, Intel Xeon).", "vibrations with outer waters by B3LYP-D4 in C-PCM water, in PySCF, 28 runs (48 to 63 atoms): 1,199 to 4,429 s each on 32 vCPUs (AMD EPYC, Intel Xeon).", "def2-TZVPD single points in PySCF, in three functionals in SMD water, 4 runs (48 atoms): 782 to 1,194 s each on 16 vCPUs (AMD EPYC, Intel Xeon).", "a search by a learned potential (OrbMol-v2, with a cheap continuum), with single points by B3LYP-D4 in C-PCM water in PySCF (21 atoms): 308 s on 16 vCPUs (AMD EPYC).", "a search by a learned potential (OrbMol-v2, with a cheap continuum), with single points and forces by B3LYP-D4 in C-PCM water in PySCF, 9 runs (15 to 30 atoms): 102 to 2,011 s each on 16 vCPUs (AMD EPYC, Intel Xeon).", "vibrations by B3LYP-D4 in C-PCM water, in PySCF, 9 runs (21 to 27 atoms): 383 to 2,001 s each on 16 vCPUs (AMD EPYC, Intel Xeon).", "def2-TZVPD single points in PySCF, in three functionals in SMD water, 10 runs (57 to 60 atoms): 796 to 2,050 s each on 32 vCPUs (AMD EPYC, Intel Xeon).", "relaxation of the likeliest forms by B3LYP-D4 in C-PCM water, in PySCF, 4 runs (27 to 30 atoms): 404 to 1,799 s each on 16 vCPUs (AMD EPYC, Intel Xeon).", "def2-TZVPD single points in PySCF, in four functionals in SMD water, and in ωB97M-V also in C-PCM and a vacuum, 14 runs (24 to 30 atoms): 970 to 1,725 s each on 8 vCPUs (AMD EPYC, Intel Xeon).", "relaxation with outer waters by B3LYP-D4 in C-PCM water, in PySCF, 5 runs (60 to 66 atoms): 1,118 to 1,683 s each on 32 vCPUs (AMD EPYC, Intel Xeon).", "def2-TZVPD single points in PySCF, in three functionals in SMD water, 3 runs (63 to 66 atoms): 1,008 to 1,709 s each on 60 vCPUs (AMD EPYC, Intel Xeon).", "vibrations by B3LYP-D4 in C-PCM water, in PySCF (30 atoms): 1,138 s on 32 vCPUs (AMD EPYC)."]}